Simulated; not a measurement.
{"step": "cyclo[C(CHC)CCCHCH]* → cyclo[CCCCHCH]* + CHC*", "face": "Ru(10-15)", "about": "Part of a network of reactions for the thermal atomic layer deposition of Ru on itself. The slab was cut from the crystal at rev-vdW-DF2's lattice (a = 2.711, c = 4.276 Å), and is 7.2 Å thick, with its lowest 50% of atoms held. It has narrow (0001) terraces, between steps of both close-packed sorts. In rev-vdW-DF2's tests of this slab with Cl, CO and an adatom, a finer k-mesh than the energies' moved an energy of adsorption by up to 0.01 eV (0.6%), a wider cell (where the site was the same) by 0.01 eV (0.6%), and more held layers by 0.13 eV (7.0%), where the percentages are of those energies' mean size.", "method": "Plane-wave PAW DFT in our DFT code. rev-vdW-DF2 made the structures and vibrations, from starts that learned potentials proposed, and r²SCAN+rVV10, optB88-vdW and RPBE are single points on those structures. optB88-vdW is close kin to rev-vdW-DF2, so their agreement shows little, and RPBE has no dispersion, so it binds large fragments too weakly. A star marks what is adsorbed. Each fragment is alone in its cell on a clean face, where a film that grows is crowded and rough. Energies are electronic, with no zero-point energy unless they say so. The slab is Ru80, with its lowest 40 atoms held, in a cell of 1.35 nm² by 22.5 Å, with a dipole correction. Its k-mesh is 2×2 shifted for structures and 3×3 for energies, which are extrapolated from a Gaussian smearing of 0.2 eV. Each energy had a search for lower electronic states. rev-vdW-DF2's also tested for a magnet, and the other methods have spin only where it found one. Wavenumbers are with the slab held still, so by the reduced mass the stretch of a bond to one of its atoms is too low, by up to about half where that atom is much the lighter. Reactants and products are each at their lowest found, and apart, from runs that aren't among those timed here. Atoms count as bonded within 1.22 times the sum of their covalent radii plus 0.1 Å, and hollows of different stacking aren't told apart.", "search": "The learned potential PET-MAD began 18 scans and 40 guesses with the bonds half made, and refined the lowest, which it also tried at 24 other places. Another learned potential climbed from 32 copies of the lowest tops. DFT tried 2 of the lowest paths, and a lower one may exist. Moves between sites and conformers are taken to be faster than the step. One calculator jumped between all these structures, which is the likely cause of any warning on its trajectory's energy.", "known_errors": ["Against 15 barriers of small molecules on Ru, Rh, Ir and NiAl, derived from measurements (three are those of functionals that match molecular beams, one of them RPBE), the mean absolute error was 0.41 eV (46% of the mean size) in rev-vdW-DF2, 0.50 (55%) in r²SCAN+rVV10, 0.35 (39%) in optB88-vdW and 0.16 (18%) in RPBE. On average rev-vdW-DF2 put the 7 from the gas 0.56 eV (77%) too low, the 5 splittings on the surface 0.29 eV (31%) too low and the 3 recombinations 0.28 eV (22%) too high. In rev-vdW-DF2, 29 differences between them of over 0.2 eV (0.87 on average) were 58% off, and 86% had the right sign. So rev-vdW-DF2 missed our pass mark (0.2 eV and 25%, with differences under 50% off and 85% right in sign). RPBE met it. Trends between faces are barely tested. No measured case had a halogen, a precursor or a large ligand, or was on Mo or a silicide.", "A random 162 steps were searched again on PET-MAD alone, about three times as hard and from another seed. In rev-vdW-DF2 its top was over 0.1 eV lower (about 14% of a typical barrier) in 24, and that much higher in 11. Only 10 of the lower ones were converged saddles that lead to the products, and those were at most 0.5 eV lower.", "As a test of the program alone, VASP made r²SCAN+rVV10 single points on the same structures for 1099 steps of smaller fragments without spin. Its barriers differed from our DFT code's by a mean 0.004 eV (0.6% of their mean size), and by at most 0.03."], "outcome": "The top is a saddle that was converged on DFT's forces, with a negative curvature along its mode. DFT relaxations from its two sides gave the structures before and after it. Those could stop at 0.05 eV/Å, so either may be a shelf and no true minimum.", "top_above_the_reactants_eV": {"rev-vdW-DF2": 1.14, "r²SCAN+rVV10": 1.21, "optB88-vdW": 1.17, "RPBE": 1.13, "range": "0.08 eV, 7% of their mean size (0.07 eV without RPBE)"}, "reaction_energy_eV": {"rev-vdW-DF2": 0.1, "r²SCAN+rVV10": 0.02, "optB88-vdW": 0.14, "RPBE": 0.03, "range": "0.12 eV, of values near zero (0.12 eV without RPBE)", "signs": "too near zero to tell"}, "rates": {"about": "By transition-state theory, at kT/h over the highest in free energy of the top and the two sides, with no tunnelling, diffusion or count of equivalent paths. Where two fragments meet, a constant is per site, and is to be multiplied by both coverages. The adsorbate's atoms vibrate harmonically on a rigid slab, with imaginary modes and those under 50 cm⁻¹ raised to that, which understates the entropy of what is loosely bound.", "°C": [200, 300, 400], "forward": {"rev-vdW-DF2_zero_point_change_to_the_top_eV": -0.09, "rev-vdW-DF2_prefactor_over_the_top_at_300_°C_per_s": "1.1e+13", "log10_rate_constant_per_s": {"rev-vdW-DF2": [1.8, 3.8, 5.2], "r²SCAN+rVV10": [1.1, 3.2, 4.7], "optB88-vdW": [1.5, 3.6, 5.0], "RPBE": [1.9, 3.9, 5.3], "range": [0.8, 0.7, 0.6], "range_without_RPBE": [0.7, 0.6, 0.5]}}, "backward": {"rev-vdW-DF2_zero_point_change_to_the_top_eV": 0.01, "rev-vdW-DF2_prefactor_over_the_top_at_300_°C_per_s": "3.9e+12", "log10_rate_constant_per_s": {"rev-vdW-DF2": [1.5, 3.4, 4.8], "r²SCAN+rVV10": [-0.2, 2.1, 3.6], "optB88-vdW": [1.5, 3.5, 4.8], "RPBE": [0.8, 2.8, 4.3], "range": [1.7, 1.4, 1.2], "range_without_RPBE": [1.7, 1.4, 1.2]}}}, "in_rev-vdW-DF2": {"apart": {"cyclo[C(CHC)CCCHCH]*": "C to 3 Ru (×2); C to 1 Ru (×4); C to 2 Ru", "cyclo[CCCCHCH]*": "C to 3 Ru (×2); C to 2 Ru; C to 1 Ru", "CHC*": "C to 3 Ru; C to 2 Ru"}, "along_the_path": {"before": {"eV_against_the_top_on_the_structures_mesh": -1.13, "parting_C2–C4_Å": 1.46, "bonded": "C to 3 Ru (×2); C to 1 Ru (×4); C to 2 Ru"}, "top": {"eV_against_the_top_on_the_structures_mesh": 0.0, "parting_C2–C4_Å": 2.04, "bonded": "C to 3 Ru (×2); C to 2 Ru (×3); C to 1 Ru (×2)"}, "after": {"eV_against_the_top_on_the_structures_mesh": -0.72, "parting_C2–C4_Å": 2.86, "bonded": "C to 3 Ru (×2); C to 2 Ru (×3); C to 1 Ru"}}, "at_the_top": {"bonds_to_the_slab_Å": {"C1–Ru(s)": [2.03, 2.04, 2.08], "C2–Ru(s)": [2.13, 2.44], "C4–Ru(s)": [2.08, 2.52], "C5–Ru(s)": [2.07, 2.18, 2.29], "C6–Ru(s)": [2.13, 2.16], "C7–Ru(s)": [2.42], "C9–Ru(s)": [2.25]}, "own_bonds_Å": {"C1–C2": 1.43, "C4–C5": 1.47, "C5–C6": 1.49, "C6–C7": 1.47, "C4–C9": 1.46, "C7–C9": 1.44}, "bader_charge_e": -1.61, "bader_charges_e": {"C1": -0.47, "C2": -0.25, "C4": -0.19, "C5": -0.39, "C6": -0.3, "C7": -0.09, "C9": -0.13}, "work_function_eV": {"clean": 4.87, "with_it": 4.54}, "d_band_centre_of_the_bonded_atoms_when_clean_eV": -1.46, "largest_move_of_a_slab_atom_Å": 0.19, "wavenumbers_cm-1": "483i 156 182 277 306 333 371 385 427 484 501 527 547 719 740 761 784 813 867 965 1004 1009 1057 1110 1121 1257 1273 3006 3085 3107", "structure_Å": "C1 0.00 0.00 -0.02; C2 0.98 0.41 0.94; H3 0.91 0.18 2.01; C4 0.76 2.44 0.93; C5 -0.44 2.83 0.17; C6 -0.77 4.25 0.48; C7 0.23 4.66 1.48; H8 0.15 5.58 2.06; C9 1.09 3.56 1.81; H10 1.77 3.52 2.66; Ru(s) 0.15 1.42 -1.54; Ru(s) 0.45 -1.33 -1.49; Ru(s) -1.94 -0.22 -0.62; Ru(s) 2.39 1.63 -0.08; Ru(s) 2.70 -0.98 -0.08; Ru(s) 2.08 4.35 -0.04; Ru(s) -0.15 4.13 -1.55; Ru(s) -2.31 2.47 -0.65; Ru(s) -2.39 5.17 -0.62"}}, "run_times": ["a search for a fragment's poses with the learned potential PET-MAD (90 atoms): 652 s on 16 vCPUs (AMD EPYC).", "a search for a step's saddles with the learned potential PET-MAD (90 atoms): 762 s on 16 vCPUs (Intel Xeon).", "rev-vdW-DF2 search for a saddle and its ends in our DFT code, with the learned potential PET-MAD choosing the steps, 2 runs (90 atoms): 432 to 773 s each on 16 vCPUs (AMD EPYC, Intel Xeon).", "rev-vdW-DF2 relaxation of a slab in our DFT code (80 atoms): 45 s on 16 vCPUs (AMD EPYC).", "rev-vdW-DF2 single point on a slab in our DFT code, with a search for lower electronic states, 3 runs (80 to 90 atoms): 29 to 644 s each on 16 vCPUs (AMD EPYC, Intel Xeon).", "r²SCAN+rVV10 single point on a slab in our DFT code, with a search for lower electronic states, 2 runs (80 to 90 atoms): 156 to 188 s each on 16 vCPUs (AMD EPYC).", "optB88-vdW single point on a slab in our DFT code, with a search for lower electronic states, 2 runs (80 to 90 atoms): 54 to 56 s each on 16 vCPUs (AMD EPYC).", "RPBE single point on a slab in our DFT code, with a search for lower electronic states, 2 runs (80 to 90 atoms): 37 to 73 s each on 16 vCPUs (AMD EPYC, Intel Xeon).", "searches for saddles and their ends with a learned potential, and not DFT (90 atoms): 27 s on one shared H100.", "rev-vdW-DF2 force constants of an adsorbate by finite differences in our DFT code, 2 runs (90 atoms): 1,293 to 1,972 s each on 16 vCPUs (Intel Xeon)."]}